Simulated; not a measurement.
{"material": "amorphous C₃₃H₂₇Si₂₇N₁₃ at 2.168 g/cm³", "nominal_atomic_percent": {"C": 33.0, "H": 27.0, "N": 13.0, "Si": 27.0}, "how_its_cells_were_made": "Learned potentials (NEPs) cooled 6 melts of about 123 atoms (starting temperature 3600 to 4000 K) at 8 to 35 K/ps, at the stated density. Of several coolings of each, the amorphous one of lowest energy was annealed by the learned potential PET-MAD. The amorphous ones were 6 from NEP89. VASP, in r²SCAN+rVV10 without spin, then relaxed each glass's atoms at 0 K. Springs hindered gas molecules from forming while it was hot. The density is an input. So fast a quench leaves far more dangling bonds than a real film has, and the composition may really crystallise or unmix.", "cell": "Number 5 of 6. One cell's values scatter about the glass's.", "atoms_in_the_cell": {"C": 40, "H": 32, "N": 16, "Si": 32}, "structure": {"method": "A learned potential's quench, last relaxed in r²SCAN+rVV10 by our DFT code.", "cubic_cell_side_angstrom": 10.78, "positions_angstrom": {"C": [[4.64, 8.5, 10.58], [9.73, 2.51, 0.41], [8.62, 4.48, 8.27], [3.05, 5.65, 1.58], [6.42, 1.04, 4.91], [6.55, 1.13, 8.65], [5.47, 0.87, 3.95], [2.49, 7.65, 5.3], [7.63, 3.67, 7.44], [0.14, 3.08, 0.75], [0.7, 4.58, 6.16], [7.57, 0.64, 7.82], [0.03, 9.08, 8.29], [3.81, 2.77, 9.19], [9.95, 4.53, 8.06], [1.1, 7.9, 2.59], [1.92, 4.91, 6.61], [10.41, 10.55, 4.41], [6.18, 6.13, 9.24], [3.76, 5.93, 0.43], [8.04, 7.5, 1.42], [5.79, 0.34, 9.64], [4.34, 10.56, 4.15], [9.34, 8.65, 8.34], [1.65, 0.65, 7.03], [0.76, 9.78, 4.94], [10.12, 2.51, 6.6], [8.31, 8.65, 0.79], [2.41, 1.28, 5.86], [2.53, 8.42, 6.66], [0.03, 5.41, 8.9], [3.0, 1.86, 9.65], [7.4, 9.36, 10.77], [6.76, 6.82, 1.46], [4.73, 3.59, 8.83], [7.87, 1.56, 4.96], [6.66, 6.03, 2.55], [4.72, 5.93, 6.84], [3.16, 5.96, 9.81], [10.57, 3.74, 6.98]], "H": [[0.59, 8.16, 8.53], [0.25, 8.38, 2.1], [2.72, 6.92, 9.51], [0.7, 1.17, 7.21], [10.06, 0.35, 1.74], [10.62, 2.1, 5.72], [2.45, 7.73, 7.51], [4.85, 8.95, 0.78], [3.46, 1.46, 6.1], [7.54, 6.2, 3.2], [4.62, 3.14, 6.29], [4.47, 9.84, 3.34], [9.26, 7.69, 7.81], [7.89, 7.69, 4.0], [0.41, 6.11, 0.67], [4.61, 10.02, 5.07], [8.58, 5.8, 10.73], [0.73, 6.0, 8.31], [10.21, 6.09, 9.5], [0.61, 4.79, 9.59], [1.99, 2.27, 5.63], [1.0, 2.86, 0.1], [6.19, 0.52, 5.85], [3.5, 8.91, 6.79], [3.22, 8.08, 4.6], [9.28, 9.12, 1.02], [2.26, 4.39, 7.51], [2.37, 5.21, 9.76], [1.98, 8.51, 2.33], [7.97, 10.14, 3.38], [8.81, 7.07, 2.06], [9.08, 8.41, 9.37]], "N": [[9.0, 4.5, 4.83], [7.86, 3.59, 2.56], [5.09, 3.47, 2.55], [1.71, 0.58, 2.81], [6.44, 4.36, 4.85], [8.27, 9.29, 5.85], [0.47, 5.15, 3.14], [4.18, 1.17, 1.42], [3.76, 4.95, 4.48], [7.63, 6.54, 6.38], [10.21, 7.08, 5.0], [10.35, 2.47, 3.38], [6.43, 8.67, 7.95], [2.33, 3.2, 2.57], [7.2, 3.59, 10.34], [6.95, 1.47, 1.35]], "Si": [[7.69, 4.83, 5.91], [2.96, 9.46, 10.14], [7.29, 0.34, 0.09], [4.57, 5.39, 8.63], [10.49, 5.37, 4.72], [9.5, 0.96, 10.17], [7.71, 5.16, 9.74], [5.53, 1.78, 2.31], [10.76, 0.8, 3.01], [4.95, 4.42, 5.64], [1.08, 9.65, 6.79], [0.52, 10.19, 9.81], [6.42, 4.37, 3.12], [5.43, 6.78, 0.11], [1.23, 6.19, 1.9], [0.84, 8.0, 4.44], [2.39, 0.09, 4.4], [2.22, 0.5, 8.75], [4.12, 0.65, 10.53], [7.9, 9.57, 7.52], [0.58, 3.56, 2.5], [3.62, 4.4, 2.85], [3.14, 6.0, 5.74], [8.53, 7.65, 5.32], [6.3, 6.97, 7.5], [6.47, 2.99, 8.81], [8.76, 2.99, 3.92], [8.35, 2.0, 6.79], [6.04, 9.25, 9.58], [7.94, 2.86, 0.98], [8.62, 10.52, 4.66], [2.71, 1.66, 2.05]]}}, "density": {"method": "It's an input.", "g_per_cm3": 2.17}, "pressure": {"method": "The static pressure at that density, in r²SCAN+rVV10 by our DFT code.", "known_error": "It was within 1.5 GPa of VASP's in 19 films. It depends on the quench, and isn't a prediction of a deposited film's stress.", "gpa": -0.2}, "thermal_conductivity": {"method": "Calculated by the harmonic theory of Allen and Feldman, in r²SCAN+rVV10 without spin, by our plane-wave PAW DFT code. That relaxed the cell's atoms again at its volume, to 0.003 eV/Å, and found its force constants by perturbation theory, at 500 eV and the k-point (¼, ¼, ¼). They were interpolated to 4×4×4 wavevectors. The long-ranged forces of the Born charges are left out in this cell, where the filled and empty levels at that k-point, which may be a defect's, lie within 0.5 eV, and the levels there are smeared by 0.05 eV. A mode's diffusivity sums its couplings to the others by the heat flux, and we gave that sum's delta function a Gaussian's standard deviation of 1.9 meV, which is four spacings of the lower half of the modes. The modes have Bose–Einstein statistics, and the structure is frozen at every temperature. Anharmonicity, the long free paths of sound waves, any electrons' heat and a film's interfaces are left out.", "known_error": "It failed its check, and can read far too low. For 17 films of silicon nitride, silicon and carbon at room temperature, it gave a median 0.7 of the measured value, and 0.4 to 1.0 for eight in ten. It told them apart no better than one constant does. Hydrogenated silicon came out at a third of the measured value, and a bulk diamond-like carbon at under a tenth. Three carbon films read 0.8 to 1.5 at room temperature, and 0.4 to 0.9 at 100 K.", "at_300_k_w_per_m_k": 0.841, "along_x_y_and_z_at_300_k_w_per_m_k": [0.935, 0.847, 0.742], "by_temperature_w_per_m_k": {"100 K": 0.355, "150 K": 0.544, "200 K": 0.679, "250 K": 0.774, "300 K": 0.841, "400 K": 0.927, "500 K": 0.976, "600 K": 1.01}}, "run_times": ["r²SCAN+rVV10 relaxation, perturbation theory and Allen–Feldman sums in our DFT code (120 atoms): 577 s on 16 vCPUs (AMD EPYC)."]}